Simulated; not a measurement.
{"material": "amorphous Ge₂₆Se₇₄", "family": "selector and phase-change alloys", "design": {"base": "Se", "second": "Ge", "second_percent": 26, "third": null, "third_percent": 0, "fourth": null, "fourth_percent": 0}, "nominal_atomic_percent": {"Ge": 26.0, "Se": 74.0}, "method": "One cell of this glass, which learned potentials quenched from the melt and DFT then relaxed. One cell's values scatter about the glass's. The melts were cooled under a load, which was chosen to bring six trial glasses near their measured densities. So fast a quench leaves more disorder than a real glass has, and the composition may really crystallise or unmix. VASP then calculated the cells in r²SCAN+rVV10 at one k-point, without spin. A cell counts as relaxed if no force is over 0.15 eV/Å. A learned potential proposes how the ions follow a strain or a field, and directions in which it slides are pinned. That can leave one cell's modulus a fifth too high. The moduli are Voigt's averages, an upper bound. Neighbours are counted within 0.4 Å of the sum of their covalent radii but not across four-membered rings, and their means are over the atoms. The mean bond length averages each kind of bond's median. The formation energy is from the elements' crystals and molecules, whose runs had their own cutoff and k-meshes, with no correction. The electrons' responses are plain r²SCAN's. The spectrum is of independent electrons on a finer mesh, with the empty bands raised by HSE06's shift. Tauc's line is fitted where α is 100,000 to 400,000 per cm. The index is at 1550 nm, from that spectrum alone. The index leaves out the defects' absorption, below the Tauc gap or under 0.25 eV in r²SCAN. A nearly gapless cell's index can be a fifth from the others'.", "check_against_measurements": {"summary": "Against measurements on chalcogenide films and glasses, this method's mean error, and its root-mean-square error in a change, were: density 3% low and 4% (32 cases, and 1 with no value); Young's modulus 14% low and 20% (32 cases); index 7% high and 11% (18 cases); dielectric constant κ 4% high and 24% (8 cases, and 2 with no value); Tauc gap 22% low and 29% (27 cases). Over amorphous materials of all sorts, they were 1% high and 2% for 50 bond lengths, and 1% high and 13% for 53 coordination numbers. Between like materials the Tauc gap did no better than predicting no change. There were too few cases to judge dielectric constant κ. No formation energy or thermal conductivity was compared.", "properties": {"density": {"bar": "met", "least_change_taken_as_resolved": "10%"}, "Young's modulus": {"bar": "missed, with an error in a change of 20%, against a bar of 13% and 44% for predicting no change", "least_change_taken_as_resolved": "22%"}, "refractive index": {"bar": "missed, with an error in a change of 11%, against a bar of 3.5% and 22% for predicting no change", "least_change_taken_as_resolved": "13%"}, "mean bond length": {"bar": "missed, with an error in a change of 2.7% among films, against a bar of 2% and 22% for predicting no change", "least_change_taken_as_resolved": "4%"}, "mean coordination number": {"bar": "missed, with an error in a change of 13% (15% among films), against a bar of 10% and 69% for predicting no change", "least_change_taken_as_resolved": "17%"}}, "failed": {"Tauc gap, between like materials": "an error in a change of 29%, against a bar of 9% and 24% for predicting no change"}}, "atoms_in_the_cell": {"Ge": 26, "Se": 74}, "density_g_per_cm3": 4.149, "youngs_modulus_gpa": 12.362, "mean_coordination": 2.52, "mean_bond_length_angstrom": 2.373, "formation_energy_ev_per_atom": -0.152, "static_dielectric_constant": 7.746, "refractive_index": 2.449, "tauc_gap_ev": 1.646, "bulk_modulus_gpa": 10.811, "shear_modulus_gpa": 4.72, "electronic_dielectric_constant": 5.939, "hse06_gap_between_levels_at_gamma_ev": 1.83, "failures": [], "structure_from_the_learned_potential": {"cubic_cell_side_angstrom": 14.533, "positions_angstrom": {"Ge": [[14.095, 4.605, 2.549], [1.34, 1.619, 3.824], [12.49, 1.562, 10.566], [7.359, 6.382, 13.837], [7.719, 13.457, 5.692], [0.792, 7.025, 0.163], [1.13, 12.555, 4.21], [1.293, 13.968, 0.988], [7.266, 12.826, 14.479], [10.318, 8.461, 8.849], [1.397, 9.295, 5.89], [7.616, 2.605, 4.793], [7.712, 7.435, 6.851], [1.465, 3.381, 9.859], [6.831, 3.979, 1.795], [1.317, 8.3, 11.945], [4.307, 13.179, 13.856], [5.056, 2.814, 10.291], [10.452, 14.489, 7.91], [12.641, 0.236, 14.009], [6.635, 4.057, 7.957], [10.289, 13.202, 0.194], [11.976, 7.37, 1.781], [13.24, 9.293, 8.484], [4.248, 11.624, 5.791], [1.127, 3.214, 6.878]], "Se": [[14.446, 11.121, 5.638], [3.49, 9.674, 6.972], [4.804, 2.552, 7.936], [11.05, 0.286, 5.62], [5.896, 11.727, 12.88], [7.724, 7.312, 4.475], [3.308, 11.864, 3.636], [8.578, 3.327, 6.812], [11.279, 10.036, 7.335], [5.979, 4.123, 3.997], [5.596, 13.974, 1.161], [8.881, 6.555, 11.994], [9.834, 13.053, 4.645], [9.321, 8.933, 3.901], [8.313, 9.211, 9.868], [1.554, 5.111, 1.348], [10.897, 6.588, 13.142], [10.697, 2.035, 9.055], [8.701, 14.279, 13.316], [10.472, 8.321, 0.178], [13.784, 2.286, 2.905], [7.496, 9.679, 7.713], [3.505, 11.605, 10.532], [14.089, 5.83, 4.614], [8.873, 11.612, 1.231], [2.622, 8.32, 13.934], [4.669, 7.227, 2.065], [8.206, 13.681, 8.019], [9.983, 12.946, 10.833], [12.157, 5.049, 1.26], [12.207, 8.013, 10.199], [6.343, 0.612, 4.758], [11.414, 7.899, 4.062], [1.652, 1.473, 8.462], [13.353, 2.754, 6.651], [3.845, 13.444, 7.255], [2.816, 0.889, 2.129], [4.862, 4.014, 0.515], [5.989, 4.593, 13.074], [9.701, 6.473, 7.725], [13.58, 14.105, 9.977], [8.284, 5.836, 1.384], [2.638, 7.922, 10.005], [4.128, 7.603, 4.243], [14.027, 8.534, 1.443], [3.204, 3.852, 11.402], [5.047, 12.643, 9.093], [7.15, 3.951, 10.275], [12.227, 12.468, 13.576], [5.684, 0.963, 11.629], [6.317, 8.553, 13.819], [11.384, 1.722, 12.671], [11.372, 0.333, 1.506], [0.982, 14.52, 5.505], [5.757, 6.179, 7.37], [14.384, 6.516, 12.566], [2.502, 3.337, 4.94], [14.252, 12.827, 2.339], [0.271, 10.874, 9.387], [1.576, 5.087, 8.21], [2.367, 12.073, 0.057], [4.287, 9.38, 10.766], [13.97, 3.378, 11.107], [6.084, 9.117, 1.505], [0.19, 10.423, 11.675], [11.627, 12.789, 9.304], [8.174, 2.048, 1.49], [9.47, 2.726, 3.324], [6.563, 11.405, 5.124], [3.523, 0.284, 12.336], [12.364, 4.723, 5.719], [0.021, 7.827, 7.142], [1.828, 8.19, 3.835], [0.353, 0.889, 13.897]]}}, "structure_relaxed_by_dft": {"cubic_cell_side_angstrom": 14.572, "positions_angstrom": {"Ge": [[14.125, 4.607, 2.563], [1.287, 1.614, 3.837], [12.479, 1.646, 10.671], [7.401, 6.418, 13.894], [7.693, 13.543, 5.872], [0.828, 7.012, 0.223], [1.172, 12.582, 4.209], [1.369, 14.024, 0.989], [7.328, 13.009, 14.282], [10.401, 8.373, 8.858], [1.5, 9.327, 5.897], [7.633, 2.583, 4.801], [7.75, 7.519, 6.84], [1.416, 3.391, 9.925], [6.919, 3.919, 1.744], [1.301, 8.276, 12.022], [4.321, 13.308, 13.74], [5.001, 2.937, 10.275], [10.292, 0.066, 8.201], [12.752, 0.296, 14.034], [6.589, 4.184, 7.923], [10.346, 13.296, 14.569], [12.018, 7.349, 1.798], [13.312, 9.259, 8.495], [4.274, 11.686, 5.844], [1.116, 3.18, 6.936]], "Se": [[14.54, 11.11, 5.612], [3.569, 9.726, 7.017], [4.746, 2.687, 7.913], [11.004, 0.308, 5.927], [5.929, 11.879, 12.732], [7.778, 7.49, 4.461], [3.368, 11.897, 3.665], [8.534, 3.387, 6.829], [11.341, 9.891, 7.287], [5.991, 4.046, 3.929], [5.663, 14.177, 0.927], [8.941, 6.544, 12.049], [9.852, 13.068, 4.981], [9.442, 9.051, 3.912], [8.372, 9.097, 9.924], [1.595, 5.102, 1.413], [10.963, 6.651, 13.186], [10.616, 2.174, 9.258], [8.809, 14.46, 13.173], [10.544, 8.368, 0.209], [13.78, 2.286, 2.909], [7.596, 9.74, 7.779], [3.38, 11.68, 10.577], [14.135, 5.797, 4.648], [8.884, 11.725, 0.996], [2.631, 8.349, 14.004], [4.753, 7.236, 2.014], [7.965, 14.081, 8.188], [10.068, 11.721, 10.597], [12.209, 5.037, 1.224], [12.328, 7.88, 10.158], [6.372, 0.577, 4.747], [11.482, 7.916, 4.082], [1.656, 1.461, 8.552], [13.394, 2.683, 6.659], [3.82, 13.512, 7.288], [2.857, 0.861, 2.228], [4.914, 3.968, 0.504], [5.929, 4.71, 13.098], [9.676, 6.425, 7.706], [13.504, 14.219, 10.091], [8.331, 5.822, 1.382], [2.653, 7.902, 10.099], [4.075, 7.301, 4.19], [14.085, 8.504, 1.519], [3.154, 3.907, 11.45], [4.964, 12.688, 9.166], [7.068, 4.134, 10.251], [12.27, 12.641, 13.331], [5.624, 0.996, 11.482], [6.405, 8.613, 13.903], [11.464, 1.875, 12.83], [11.463, 0.226, 1.479], [0.873, 14.538, 5.499], [5.742, 6.298, 7.266], [14.429, 6.479, 12.692], [2.468, 3.313, 4.984], [14.367, 12.826, 2.299], [0.228, 10.864, 9.485], [1.51, 5.081, 8.244], [2.444, 12.158, 0.004], [4.174, 9.48, 10.931], [13.983, 3.437, 11.193], [6.258, 9.115, 1.574], [0.063, 10.344, 11.742], [11.543, 12.751, 9.29], [8.353, 2.027, 1.478], [9.534, 2.723, 3.384], [6.609, 11.46, 5.296], [3.466, 0.373, 12.245], [12.422, 4.69, 5.785], [0.14, 7.866, 7.17], [1.86, 8.139, 3.865], [0.434, 0.953, 13.974]]}}, "run_times": ["melt and quench on a learned NEP in LAMMPS, and an anneal on PET-MAD-S 1.6, 6 runs (100 atoms): 993 to 1,116 s each on 4 vCPUs (AMD EPYC).", "r²SCAN+rVV10 relaxation in VASP, 6 runs (100 atoms): 371 to 2,393 s each on 16 vCPUs (AMD EPYC, Intel Xeon).", "r²SCAN response to a field in VASP, 4 runs (100 atoms): 1,391 to 3,781 s each on 16 vCPUs (AMD EPYC, Intel Xeon).", "r²SCAN+rVV10 force constants in VASP, 4 runs (100 atoms): 448 to 1,057 s each on 16 vCPUs (AMD EPYC, Intel Xeon).", "r²SCAN+rVV10 elastic constants in VASP, 6 runs (100 atoms): 624 to 1,967 s each on 16 vCPUs (AMD EPYC, Intel Xeon).", "HSE06 levels in VASP, 4 runs (100 atoms): 123 to 212 s each on 16 vCPUs (AMD EPYC, Intel Xeon).", "r²SCAN optical spectrum in VASP, 4 runs (100 atoms): 357 to 948 s each on 16 vCPUs (AMD EPYC, Intel Xeon)."]}